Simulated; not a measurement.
{"formula": "ScHfTa2C4", "space_group": "P2/m", "property": "optical response and colour of a metal", "method": {"name": "r²SCAN", "program": "dft", "known_error": "In our tests on 21 metals, its reflectance near 633 nm missed the measured one by 4 percentage points in the median, but by 19 to 28 in copper, TiN and AuAl₂, and in an earlier test by 38 in VN."}, "notes": ["The spectrum is that of independent particles, without local fields or spin–orbit coupling. The free electrons' damping isn't calculated, but taken as 0.1 eV. The transitions between bands are smeared by 0.1 eV, and their lifetimes, which would smooth peaks and dips, are left out.", "A reflectance is a flat surface's at normal incidence, and the colour is that of its mirror reflection in daylight. They and ε are means over polarisations. The film is free-standing and has that mean ε, and the sunlight is AM1.5G. The sphere is far smaller than the wavelength, and a value for a range is a mean over photon energy.", "The lowest plasmon is taken as the first energy at which ε₁ rises through zero with an ε₂ under 2, or under 5 if that zero is sharp. The strongest peak of energy loss can lie far higher. Over 8 eV ε₁ often grazes zero, so the plasmon can be many eV wide, and another zero could have counted. Its energy hasn't been tested against measurement."], "values": {"unscreened_plasma_energy_of_free_electrons_eV": 5.43, "polarisation_of_plasmon_and_onset": "none, as they are those of the mean ε", "lowest_plasmon_eV": 22.03, "interband_onset_eV": null, "reflectance_percent": {"450 nm": 41, "550 nm": 40, "633 nm": 36, "650 nm": 35}, "permittivity_at_633_nm": {"ε1": 8.7, "ε2": 10}, "interband_ε2": {"0.5 eV": 7.7, "0.75 eV": 8.2, "1 eV": 7.1, "1.25 eV": 6.6, "1.5 eV": 6.7, "2 eV": 10, "3 eV": 12, "5 eV": 13}, "colour_CIELAB": {"L*": 69, "a*": -2, "b*": -1, "C*": 3}, "sunlight_absorbed_by_an_opaque_piece_percent": 52, "daylight_through_a_10_nm_film_percent": 34, "width_of_hyperbolic_range_eV": 0.0, "absorption_of_a_small_sphere_in_water_um2_per_um3": {"400 to 700 nm": 12, "700 to 1350 nm": 12}, "mean_interband_ε2_from_800_to_2500_nm": 7.3}, "structure": {"cell": {"a": 5.54, "b": 3.201, "c": 5.585, "beta": 109.22}, "sites": [["Sc", "1a", 0, 0, 0], ["Hf", "1e", 0.5, 0.5, 0], ["Ta", "1f", 0, 0.5, 0.5], ["Ta", "1g", 0.5, 0, 0.5], ["C", "2m", 0.2475, 0, 0.739], ["C", "2n", 0.2561, 0.5, 0.2637]], "relaxed_in": "r²SCAN", "starting_structure": "a calculated one from the Alexandria database"}, "ground_state": {"method": "r²SCAN", "program": "dft", "energy_above_hull_meV_per_atom": 0, "magnetic_order": "none"}, "notes_on_the_results": {"notes": ["The mean ε₁ first rises through zero at 1.39 eV, but with an ε₂ of 7.7 that is too damped to count as a plasmon. The lowest zero that is sharp, or has little loss, is the plasmon at 22.03 eV.", "Up to 8 eV, the mean ε₂ of the transitions between bands has local peaks of 8.4 at 0.7 eV, 13 at 2.8 eV and 13 at 5.0 eV. It is already over 1 at 0.3 eV, the lowest energy that is looked at, so no onset is given. A clear window, in which it stays under 1 just above the plasmon, is looked for only where the plasmon lies under 5 eV.", "At 633 nm, depending on the polarisation, the reflectance runs from 34 to 38%, a contrast of 4 points.", "Between 0.5 and 5 eV, a small sphere of it in water absorbs with its most prominent peak at 1.31 eV, where its cross-section for each volume is 17 μm² per μm³ and ε is −2.7 + 7.2i for the polarisation that absorbs most. By 5 eV that cross-section has risen further, to 32. The sphere's plasmon needs ε₁ near −3.5 and a small ε₂.", "From 1.37 eV to 1.42 eV, ε₁ is negative for one polarisation and positive for another. But to count as hyperbolic it has to be larger in size than ε₂ in both, and no such range is 0.05 eV wide. Within that stretch it comes nearest at 1.40 eV, where ε is −0.53 + 6.9i nearly perpendicular to the ab plane and 0.82 + 8.3i along b."]}, "run_times": {"this_property": ["r²SCAN single point with independent-particle optics (8 atoms, 616 k-points, 308-point k-mesh for the optics, 92 bands, k·p interpolation between the k-points): 97 s on 4 vCPUs (AMD EPYC)."]}}